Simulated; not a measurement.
{"formula": "Ni5Pd5Pt2", "space_group": "C2/m", "property": "relaxed structure and formation energy", "method": {"name": "r²SCAN", "program": "dft", "known_error": "On magnetic metals in our tests, it missed measured formation enthalpies by 0.08 eV per atom and volumes by 2% on average. Its competing phases and elements may have used any of our builds. Put on one zero, their energies agreed within 0.13 meV per atom in nine of ten, but about one magnetic run in fifty ended in another state."}, "notes": ["A learned potential took the relaxation's first steps, and DFT finished it. No distortion of lower symmetry was looked for, except any that an order of spins or orbitals brings, so the crystal may be unstable against one.", "The values with spin–orbit coupling rest on a further run, with no atom moved and the spins started along c. All the others leave it out.", "The hull is built from a list of measured and predicted phases of these elements, in the same method. Most of those were relaxed by a learned potential and then loosely by DFT, which in a few left the potential's cell as it was.", "In our tests the cohesive energies of 22 transition metals missed by 0.4 eV per atom on average, and a compound carries its elements' errors in proportion.", "The states at the Fermi level are averaged over about 0.1 eV.", "A label such as Ni1 counts that element's sites, in the structure's order.", "The formation energy is relative to ferromagnetic fcc Ni, fcc Pd (ferromagnetic in r²SCAN, unlike the real metal; the moments lower that metal by about 10 meV per Pd atom) and fcc Pt.", "Our list of phases has no other structure of this formula, so none was compared.", "r²SCAN can give a metal moments that are too large, or that the real one lacks, and can choose the wrong order."], "values": {"formation_energy_eV_per_atom": -0.018, "energy_above_hull_meV_per_atom": 43, "cohesive_energy_eV_per_atom": 4.61, "band_gap_eV": 0.0, "states_at_fermi_level_per_eV_per_atom": 1.03, "unenhanced_sommerfeld_coefficient_mJ_per_K2_per_mol_of_atoms": 2.44, "density_g_per_cm3": 12.58, "volume_Å3_per_atom": 13.38, "magnetic_order": "ferromagnetic", "kind_of_order_is_decided_in_this_method": true, "net_moment_μB_per_formula_unit": 6.88, "formation_energy_with_spin_orbit_eV_per_atom": -0.015, "band_gap_with_spin_orbit_eV": 0.0, "states_at_fermi_level_with_spin_orbit_per_eV_per_atom": 1.07, "dimensions_of_bonding": 3, "is_polar": false, "nearest_neighbours_Å": {"Ni–Ni": 2.58, "Ni–Pd": 2.6, "Ni–Pt": 2.6}, "neighbours": {"Ni1": "6 Pd (4 at 2.61 and 2 at 2.77 Å), 4 Pt at 2.68 Å and 2 Ni at 2.70 Å [cuboctahedron]", "Ni2": "2 Pt at 2.60 Å, 7 Pd at 2.62 to 2.82 Å and 3 Ni (1 at 2.68, 1 at 2.70 and 1 at 2.77 Å) [cuboctahedron]", "Ni3": "4 Ni (2 at 2.58, 1 at 2.68 and 1 at 2.77 Å), 5 Pd (2 at 2.60, 1 at 2.68 and 2 at 2.69 Å) and 3 Pt (2 at 2.60 and 1 at 2.63 Å) [cuboctahedron]", "Pd1": "8 Ni (4 at 2.62 and 4 at 2.69 Å), 2 Pd at 2.63 Å and 2 Pt at 2.66 Å [cuboctahedron]", "Pd2": "6 Ni at 2.60 to 2.77 Å, 4 Pd (1 at 2.63, 2 at 2.71 and 1 at 2.73 Å) and 2 Pt at 2.70 Å [cuboctahedron]", "Pd3": "5 Ni (2 at 2.61, 2 at 2.63 and 1 at 2.82 Å), 2 Pt at 2.67 and 2.76 Å and 5 Pd (2 at 2.71 and 3 at 2.73 Å) [cuboctahedron]", "Pt": "7 Ni (4 at 2.60, 1 at 2.63 and 2 at 2.68 Å) and 5 Pd at 2.66 to 2.76 Å [cuboctahedron]"}, "shortest_distances_of_other_pairs_Å": {"Pt–Pt": 3.65}, "lowest_mixture_of_other_formulas": [{"formula": "NiPd3", "space_group": "P4/mmm", "share_of_atoms": 0.556, "formation_energy_eV_per_atom": -0.023, "structure_is_by_analogy": true}, {"formula": "Ni3Pt", "space_group": "Pm-3m", "share_of_atoms": 0.222, "formation_energy_eV_per_atom": -0.09, "structure_is_from": "the Materials Project"}, {"formula": "NiPt", "space_group": "P4/mmm", "share_of_atoms": 0.222, "formation_energy_eV_per_atom": -0.132, "structure_is_from": "the Materials Project"}], "energy_above_that_mixture_meV_per_atom": 43}, "structure": {"cell": {"a": 11.546, "b": 3.646, "c": 8.562, "beta": 117.02}, "sites": [["Ni", "2a", 0, 0, 0], ["Ni", "4i", 0.0776, 0, 0.7469], ["Ni", "4i", 0.1712, 0, 0.5005], ["Pd", "2d", 0, 0.5, 0.5], ["Pd", "4i", 0.2565, 0, 0.2572], ["Pd", "4i", 0.3397, 0, 0.005], ["Pt", "4i", 0.4154, 0, 0.7422]], "relaxed_in": "r²SCAN", "before_relaxation": {"source": "a calculated one from the Alexandria database", "space_group": "C2/m", "cell": {"a": 11.615, "b": 3.705, "c": 8.608, "beta": 116.86}, "sites": [["Ni", "2a", 0, 0, 0], ["Ni", "4i", 0.0776, 0, 0.7467], ["Ni", "4i", 0.1691, 0, 0.4998], ["Pd", "2d", 0, 0.5, 0.5], ["Pd", "4i", 0.2549, 0, 0.2575], ["Pd", "4i", 0.3386, 0, 0.0044], ["Pt", "4i", 0.4158, 0, 0.743]]}}, "run_times": {"relaxation_and_ground_state": ["The learned potential PET-OMat, first guess at the structure, which DFT may not use (12 atoms): 7 s on 4 vCPUs (AMD EPYC).", "r²SCAN single point, 2 runs (12 atoms): 20 s (288 k-points, light settings) and 47 s (72 k-points, spin-polarised) on 4 vCPUs.", "r²SCAN single point, 43 runs (spin-polarised): from 13 s (12 atoms, 288 k-points, light settings) to 5.3 min (24 atoms, 144 k-points, light settings) on 16 vCPUs, summing to 42 min.", "r²SCAN relaxation, 6 runs (spin-polarised): from 23 s (12 atoms, 240 k-points, 2 steps) to 2.8 min (24 atoms, 120 k-points, 8 steps) on 16 vCPUs (AMD EPYC), summing to 5.9 min.", "r²SCAN single point with band energies, 2 runs (12 atoms, 640 k-points, bands at 210 k-points, spin-polarised): 45 to 48 s each on 16 vCPUs (AMD EPYC).", "r²SCAN single point with density of states (12 atoms, 135 k-points, 1,080-point k-mesh for the density of states, spin-polarised): 27 s on 16 vCPUs (AMD EPYC).", "r²SCAN+SOC single point with density of states (12 atoms, 135 k-points, 1,080-point k-mesh for the density of states): 80 s on 16 vCPUs (AMD EPYC).", "Together these used 14 vCPU-hours."]}}